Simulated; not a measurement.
{"formula": "La2Pt4Sn3Bi", "space_group": "P-4m2", "property": "Mössbauer parameters", "of": {"nucleus": "119Sn"}, "method": {"name": "r²SCAN", "program": "dft", "known_error": "In our tests its isomer shifts missed 27 measured ones by 0.12 mm/s on average, and its splittings were typically a quarter off, and too large for tin(II)."}, "notes": ["The parameters are for atoms at rest. Velocities are for the γ ray of 23.87 keV. The splitting has the sign of eQVzz, for the excited level's tabulated quadrupole moment Q of −132 mb (Stone, IAEA, INDC(NDS)-0833, 2021). A site's number counts its element's sites in the structure's order.", "The isomer shift is against CaSnO₃ or SnO₂, from the density at the nucleus by a straight line that is fitted to the measured shifts of 27 sites. How well it ranks similar crystals hasn't been tested.", "Spin–orbit coupling is left out, which can move the gradients at and beside Pt, Sn and Bi. In our tests it moved some heavy elements' by next to nothing, and Bi's in Bi₂Se₃ by over half."], "values": {"sites": {"Sn1": {"isomer_shift_mm_per_s": 1.9, "quadrupole_splitting_mm_per_s": 0.82, "Vzz_1e21_V_per_m2": -9.95, "asymmetry": 0, "Vzz_axis": "along c"}, "Sn2": {"isomer_shift_mm_per_s": 1.54, "quadrupole_splitting_mm_per_s": 0.16, "Vzz_1e21_V_per_m2": -1.88, "asymmetry": 0.32, "Vzz_axis": "along c (towards a neighbouring Pt)"}}, "mean_isomer_shift_mm_per_s": 1.66}, "structure": {"cell": {"a": 4.691, "c": 10.64}, "sites": [["La", "2g", 0, 0.5, 0.2339], ["Pt", "1a", 0, 0, 0], ["Pt", "1b", 0.5, 0.5, 0], ["Pt", "2g", 0, 0.5, 0.6338], ["Sn", "1c", 0.5, 0.5, 0.5], ["Sn", "2g", 0, 0.5, 0.8779], ["Bi", "1d", 0, 0, 0.5]], "relaxed_in": "r²SCAN", "starting_structure": "a calculated one from the Alexandria database"}, "ground_state": {"method": "r²SCAN", "program": "dft", "energy_above_hull_meV_per_atom": 78, "magnetic_order": "none"}, "notes_on_the_results": {"notes": ["By Löwdin's projections, Sn1's valence shell holds 1.49 s and 2.77 p electrons, of which the p orbital along the axis of Vzz holds 1.05 electrons, and the two across it 0.86 each on average; Sn2's valence shell holds 1.39 s and 2.91 p electrons, of which the p orbital along the axis of Vzz holds 0.96 electrons, and the two across it 0.97 each on average. These counts move charge from anions to cations, so they compare only between sites with like neighbours, and to about 0.03 electron. In our tests an imbalance of under 0.2 electron followed the gradient poorly. In a few test crystals an s electron was worth about +3.6 mm/s of shift, and a p electron −0.4."]}, "run_times": {"this_property": ["r²SCAN single point with electric field gradients (10 atoms, 1,690 k-points): 64 s on 16 vCPUs (Intel Xeon).", "r²SCAN single point with electric field gradients (10 atoms, 784 k-points): 95 s on 4 vCPUs (Intel Xeon).", "r²SCAN single point (10 atoms, 384 k-points): 70 s on 4 vCPUs (Intel Xeon).", "Together these used 28 vCPU-minutes."]}}